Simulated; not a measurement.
{"formula": "In2SiO5", "space_group": "Pnnm", "property": "electronic permittivity and Born charges", "method": {"name": "HSE06 perturbation theory, with the ions held, on the structure from r²SCAN", "program": "dft", "known_error": "In our tests of HSE06 on 19 crystals without moments, the electronic permittivity was typically 2% from the measured one, and at worst 35% too low."}, "notes": ["The indices and the reflectance, at normal incidence, hold well below the gap and above the vibrations, and the polarisability is by Clausius and Mossotti's relation. A single permittivity is a mean over directions, and the single index and the reflectance follow from the mean electronic permittivity. The principal indices are listed lowest first, and the birefringence is their spread.", "Tensors have x along a and y in the plane of a and b, and a Born tensor is that of the atom at its site's listed position, with a row for each direction of the field. An element's sites are numbered in the structure's order.", "The structure's stability wasn't tested in HSE06.", "The remaining notes are on the crystal's structure and ground state.", "The gap in r²SCAN is typically 20 to 30% too narrow, by our tests."], "values": {"electronic_permittivity": 3.01, "refractive_index": 1.74, "principal_refractive_indices": [1.713, 1.743, 1.75], "birefringence": 0.037, "reflectance_below_the_gap": 0.072, "electronic_polarisability_Å3_per_formula_unit": 11.0, "electronic_permittivity_tensor": [[2.94, 0, 0], [0, 3.06, 0], [0, 0, 3.04]], "born_charges_e": [{"site": "In1", "mean": 3.27, "tensor": [[3.18, -0.14, 0], [-0.19, 3.15, 0], [0, 0, 3.48]]}, {"site": "In2", "mean": 3.21, "tensor": [[3.17, 0.22, 0], [-0.03, 3.49, 0], [0, 0, 2.95]]}, {"site": "Si", "mean": 3.27, "tensor": [[3.04, -0.13, 0], [-0.38, 3.46, 0], [0, 0, 3.31]]}, {"site": "O1", "mean": -1.95, "tensor": [[-1.5, -0.35, 0], [-0.37, -2.38, 0], [0, 0, -1.96]]}, {"site": "O2", "mean": -1.89, "tensor": [[-2.25, -0.35, 0], [-0.15, -2.43, 0], [0, 0, -1.0]]}, {"site": "O3", "mean": -1.97, "tensor": [[-2.16, 0.81, 0], [0.74, -1.79, 0], [0, 0, -1.97]]}, {"site": "O4", "mean": -1.97, "tensor": [[-1.74, 0.36, -0.34], [0.5, -1.76, -0.58], [-0.3, -0.58, -2.41]]}]}, "structure": {"cell": {"a": 8.48, "b": 8.612, "c": 6.267}, "sites": [["In", "4e", 0, 0, 0.2425], ["In", "4g", 0.1418, 0.3613, 0], ["Si", "4g", 0.2435, 0.7426, 0], ["O", "4g", 0.0963, 0.1316, 0], ["O", "4g", 0.1103, 0.6046, 0], ["O", "4g", 0.4111, 0.643, 0], ["O", "8h", 0.2243, 0.8506, 0.2143]], "relaxed_in": "r²SCAN", "starting_structure": "a calculated one from the Alexandria database"}, "ground_state": {"method": "r²SCAN", "program": "dft", "energy_above_hull_meV_per_atom": 71, "magnetic_order": "none"}, "run_times": {"this_property": ["HSE06 single point (32 atoms, 12 k-points): 24 s on 16 vCPUs (AMD EPYC).", "HSE06 DFPT permittivity and Born charges with their ground state (32 atoms, 12 k-points, further k-points of its own for the field's response): 78 s on 32 vCPUs (AMD EPYC).", "Together these used 48 vCPU-minutes."]}}